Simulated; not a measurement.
{"formula": "Ni5Ir", "space_group": "C2/m", "property": "orbital make-up of the electronic states", "method": {"name": "r²SCAN, with Löwdin's projections of the states", "program": "our DFT code", "known_error": "In our tests on 61 crystals, our DFT code and VASP agreed within 0.05 eV on a centre and 1 point on a share nine times in ten, but another choice of orbitals often changes a share by 10 to 60% of itself, and typically moves a centre by 0.1 eV, or by 0.3 for an early metal's d and 0.7 for a metal's p."}, "notes": ["Our DFT code projects the states on free atoms' orbitals, made orthogonal by Löwdin's method, and our own script averages over energy, so counts and shares are approximate.", "A shell's centre is the mean energy of the middle 80% of its filled states, over all its element's atoms, and its marks are the means around their 10% and 90% points. Its count includes its share of the bonds, so a formally empty shell has one too.", "Energies are from the Fermi level, and states are counted down to −12 eV. A shell may have gaps between its marks, so its centre is a mean and needn't be a level. Weight in a distant band can pull a mark far out, and the centre too.", "Densities of states are of both spins, and are converged to about 5%, except beside narrow peaks and in dips. Those at the Fermi level are averaged over about 0.1 eV, so beside a steep edge they take in its tail.", "The rest of the states lies in shells that aren't named, such as most elements' outer s, or in no orbital, as between the atoms. Most metals' empty p shells aren't projected on, so their neighbours' counts and shares take in part of that weight.", "These states are calculated without spin–orbit coupling, which would split Ir 5d.", "The remaining notes are on the crystal's structure and ground state.", "The magnetic orders were compared without spin–orbit coupling, which is strong on Ir, and can change which is lowest.", "r²SCAN can give a metal moments that are too large, or that the real one lacks, and can choose the wrong order."], "values": {"filled_shells": {"Ni 3d": {"electrons_per_atom": 8.8, "centre_eV": -2.38, "lower_mark_eV": -4.5, "upper_mark_eV": -0.7}, "Ir 5d": {"electrons_per_atom": 8.1, "centre_eV": -3.63, "lower_mark_eV": -5.7, "upper_mark_eV": -0.7}}, "states_at_the_fermi_level_per_eV_per_atom": 1.11, "mean_states_per_eV_per_atom_in_ranges_from_the_fermi_level": {"−1.5 to 0 eV": 1.59, "−0.3 to 0 eV": 0.93, "0 to 0.3 eV": 1.26, "0 to 1.5 eV": 0.74}, "shares_at_the_fermi_level_percent": {"Ni 3d": 81, "Ir 5d": 12, "the rest": 7}, "states_at_the_fermi_level_per_eV_per_atom_of_its_element": {"Ni 3d": 1.08, "Ir 5d": 0.79}}, "structure": {"cell": {"a": 7.957, "b": 3.57, "c": 5.031, "beta": 108.52}, "sites": [["Ni", "2a", 0, 0, 0], ["Ni", "4i", 0.3329, 0, 0.1612], ["Ni", "4i", 0.3339, 0, 0.6713], ["Ir", "2c", 0, 0, 0.5]], "relaxed_in": "r²SCAN", "starting_structure": "a calculated one from the Alexandria database"}, "ground_state": {"method": "r²SCAN", "program": "our DFT code", "energy_above_hull_meV_per_atom": 15, "magnetic_order": "ferromagnetic"}, "notes_on_the_results": {"notes": ["Within 1.5 eV of the Fermi level the density of states, per eV and atom and averaged over about 0.1 eV, is highest (2.46) at the lower end of that range. Within 1.5 eV of the Fermi level it is lowest (0.28) at the upper end of that range."]}, "run_times": {"this_property": ["Our DFT code, r²SCAN single point with density of states (6 atoms, 968 k-points, 5,600-point k-mesh for the density of states, spin-polarised): 47 s on 16 vCPUs (AMD EPYC)."]}}